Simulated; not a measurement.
{"formula": "Cs5AuI4", "space_group": "I4/m", "property": "band gap", "method": {"name": "HSE06, without phonons or spin–orbit coupling, but for the values that name the coupling", "program": "dft"}, "notes": ["HSE06's band edges were sought on its k-mesh, at points where the ground state's bands lie at or near their edges, and where its own levels pointed to a narrower gap. So a place that symmetry doesn't fix is usually taken from those bands, and is only rough.", "The change that spin–orbit coupling makes to the gap is from HSE06 made self-consistent with it.", "Coordinates of k are in the reciprocal axes of the conventional cell."], "values": {"band_gap_eV": 4.11, "gap_type": "indirect", "valence_top_at": "zone-boundary point k = (0.5, 0.5, 0.5)", "conduction_bottom_at": "near k = (0, 0, 0.47)", "least_direct_gap_eV": 4.14, "least_direct_gap_at": "zone-boundary point k = (0.5, 0, 0.5)", "band_gap_with_spin_orbit_eV": 4.02, "gap_type_with_spin_orbit": "indirect, but nearly direct", "least_direct_gap_with_spin_orbit_eV": 4.04}, "structure": {"cell": {"a": 11.968, "c": 7.595}, "sites": [["Cs", "2a", 0, 0, 0], ["Cs", "8h", 0.2117, 0.4029, 0], ["Au", "2b", 0, 0, 0.5], ["I", "8h", 0.0948, 0.6985, 0]], "relaxed_in": "r²SCAN+rVV10", "starting_structure": "a calculated one from the Alexandria database"}, "ground_state": {"method": "r²SCAN+rVV10", "program": "dft", "energy_above_hull_meV_per_atom": 61, "band_gap_eV": 3.82, "band_gap_with_spin_orbit_eV": 3.71, "magnetic_order": "none"}, "notes_on_the_results": {"on_the_method": {"known_error": "In our tests on ten ionic halides to which it gave 4 to 6 eV, HSE06 was 1.1 to 2.6 eV narrower than the measured band gap."}}, "run_times": {"this_property": ["HSE06 single point with band energies, 2 runs (10 atoms, 3×3×3 k-mesh): 16 s (bands at 4 k-points) and 48 s (bands at 5 k-points) on 16 vCPUs.", "HSE06+SOC single point with band energies (10 atoms, 3×3×3 k-mesh, bands at 4 k-points): 2.6 min on 32 vCPUs (Intel Xeon).", "Together these used 1.7 vCPU-hours."]}}